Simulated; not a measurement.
{"formula": "TaV4Al3", "space_group": "Pmmm", "property": "altermagnetism and spin splitting", "method": {"name": "r²SCAN", "program": "dft", "known_error": "Its classing of a given order agreed with a second analysis for all 137 antiferromagnets in our tests, so it is as sure as the calculated order and structure."}, "notes": ["In the calculated order, spins are opposed in all of the V1–V2 pairs at 2.69 Å and in none of the V1–V1 pairs at 3.51 Å. An element's sites are numbered as they come in the structure. The real crystal's pattern can be another.", "The values leave out spin–orbit coupling.", "The remaining notes are on the crystal's structure and ground state.", "r²SCAN can give a metal moments that are too large, or that the real one lacks, and can choose the wrong order."], "structure": {"cell": {"a": 3.514, "b": 4.065, "c": 8.364}, "sites": [["Ta", "1a", 0, 0, 0], ["V", "2r", 0, 0.5, 0.2586], ["V", "2s", 0.5, 0, 0.2545], ["Al", "1c", 0, 0, 0.5], ["Al", "1f", 0.5, 0.5, 0], ["Al", "1h", 0.5, 0.5, 0.5]], "relaxed_in": "r²SCAN", "starting_structure": "a calculated one from the Alexandria database"}, "values": {"is_altermagnet": false, "largest_spin_moment_within_a_sphere_μB": 1.44}, "ground_state": {"method": "r²SCAN", "program": "dft", "energy_above_hull_meV_per_atom": 120, "magnetic_order": "antiferromagnetic"}, "notes_on_the_results": {"notes": ["It isn't an altermagnet, since a translation takes one spin's atoms to the other's, which makes the two spins' bands the same at every k-point. None of the orders that were searched is one."]}}